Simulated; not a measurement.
{"formula": "In2Ge2O7", "space_group": "Fd-3m", "property": "lattice thermal conductivity", "of": {"temperature_K": 600}, "method": {"name": "the phonons' Boltzmann equation with three-phonon, four-phonon and isotope scattering, and wave-like tunnelling between branches, on forces from r²SCAN", "program": "The DFT code, phono3py 4.13 and FourPhonon 1.3, with our own scripts for the force constants", "known_error": "In our tests near 300 K, some in PBEsol, crystals that were too anharmonic for this method or had imaginary modes came out at 0.3 to 4 times the measured value."}, "notes": ["The crystal is taken as perfectly ordered, and any mixing of its elements on one kind of site, as in a solid solution, would usually lower the conductivity, and greatly if their masses differ widely.", "Wavevectors q are in the reciprocal axes of the conventional cell.", "The remaining notes are on the crystal's structure and ground state.", "The gap of an oxide of Zn, Cd, In or tetravalent Sn in r²SCAN is often half the real one."], "caution": "Some of these results are doubtful; see the notes after them.", "values": {"conductivity_W_per_m_K": null}, "structure": {"origin_choice": 2, "cell": {"a": 9.738}, "sites": [["In", "16c", 0, 0, 0], ["Ge", "16d", 0.5, 0.5, 0.5], ["O", "8a", 0.125, 0.125, 0.125], ["O", "48f", 0.4214, 0.125, 0.125]], "relaxed_in": "r²SCAN", "starting_structure": "a calculated one from the Materials Project"}, "ground_state": {"method": "r²SCAN", "program": "dft", "energy_above_hull_meV_per_atom": 0, "magnetic_order": "none"}, "notes_on_the_results": {"notes": ["The conductivity isn't settled, since at 600 K the calculated widths of its phonons are on average 12.1% of their frequencies, and we trust this perturbation theory only up to 8%. The fitted force constants give no imaginary phonon.", "The solution itself came to 1.95 W/(m K), as a mean over directions. That and the figures below may be far off, and count as no values. In our tests, crystals that were too anharmonic mostly came out at 0.4 to 0.9 times their measured conductivities, but CuI at 4 times. The force constants were fitted to the forces in 32 randomly displaced supercells, with Born charges found by perturbation theory with r²SCAN.", "The heat capacity is 3.61 MJ/(m³ K). In displacements as large as classical thermal motion's, the cubic forces are 16% of the harmonic ones. The strongest bonds set that figure, which says little of a loosely held atom. Over all the modes, most of which carry little heat, the phonons' widths are on average 12.1% of their frequencies. Four-phonon collisions make 22% of the scattering of those that carry the heat.", "Half of the heat is carried by phonons below 93 cm⁻¹, and nine tenths below 536, in a spectrum that reaches 842. Half is carried by free paths of over 1.1 nm, in modes that hold 0.95% of the heat capacity. Half is carried by phonons that are faster than 3.2 km/s, and half by those that live longer than 0.53 ps. These medians follow whichever modes still carry the heat, so more scattering can raise them.", "By frequency, in steps of 100 cm⁻¹ from zero, the shares of the heat are 51, 17, 11, 5, 5, 3, 3 and 5%, with 1% above 800. By branch, counted from the lowest at each wavevector, the first 6 carry 12, 13, 2, 3, 1 and 21%, and the other 60 together 48%.", "These are the 8 modes with the largest shares of the heat on this mesh of 343 wavevectors, each with its number of equivalent wavevectors, its frequency, speed and lifetime, and their joint share: branch 6 at q = (2/7, 0, 0), ×6, 74 cm⁻¹, 7.0 km/s, 5.6 ps, 17.9%; branch 1 at q = (1/7, 1/7, 1/7), ×8, 34 cm⁻¹, 3.8 km/s, 6.0 ps, 8.0%; branch 2 at q = (1/7, 1/7, 1/7), ×8, 34 cm⁻¹, 3.8 km/s, 6.0 ps, 8.0%; branch 7 at q = (3/7, 1/7, 1/7), ×24, 108 cm⁻¹, 4.6 km/s, 0.89 ps, 3.8%; branch 6 at q = (2/7, 2/7, 0), ×12, 93 cm⁻¹, 5.7 km/s, 0.55 ps, 2.0%; branch 2 at q = (3/7, 1/7, 1/7), ×24, 57 cm⁻¹, 3.2 km/s, 0.87 ps, 1.8%; branch 1 at q = (2/7, 2/7, 0), ×12, 46 cm⁻¹, 3.2 km/s, 1.4 ps, 1.6%; branch 1 at q = (2/7, 0, 0), ×6, 32 cm⁻¹, 3.0 km/s, 2.4 ps, 1.4%. The modes nearest Γ also stand for the longer waves that the mesh misses, so their shares, and those of the lowest frequencies, depend on the mesh. The four-phonon rates are sampled at random, so the lifetime and share of a mode that is scattered mostly that way can be far off.", "It would be 18% higher without four-phonon scattering, the same with one isotope of each element, and the same by relaxation times. Tunnelling between modes gives 59% of it, or 1.1 W/(m K), which is left out of the shares of the heat above. Tunnelling isn't calculated again for any figure in grains, with one isotope or without four-phonon scattering. Our own correction for the longest sound waves, which phono3py's mesh samples poorly, gives 6% of the conductivity. In grains of 100 nm, whose walls scatter every phonon, it is 1.87 W/(m K), or 96% as much.", "At 600 K its phonons are strongly damped. Heat then also shifts their frequencies, which is left out, and can change the value by a third or more.", "A separate calculation of its harmonic spectrum, by frozen waves, found no imaginary mode at its own wavevectors."]}, "run_times": {"this_property": ["Drawing of randomly displaced supercells: 2 s on 4 vCPUs (AMD EPYC).", "r²SCAN single point, 24 runs: from 7 s (110 atoms, 2 k-points) to 26 s (110 atoms, 2×2×2 k-mesh) on 16 vCPUs (AMD EPYC), summing to 4.8 min.", "r²SCAN single point, 12 runs: from 16 s to 23 s (both of those: 88 atoms, 2 k-points) on 4 vCPUs, summing to 3.8 min.", "r²SCAN DFPT permittivity and Born charges with their ground state (22 atoms, 4×4×4 k-mesh, 4×4×4 k-mesh for the density and further k-points of its own for the field's response): 1.9 min on 4 vCPUs (Intel Xeon Platinum 8259CL).", "phono3py and FourPhonon, phonon Boltzmann transport with three-phonon scattering and randomly sampled four-phonon processes, after a fit of force constants to given forces (22 atoms, 343 three-phonon q-points): 68 s on 16 vCPUs (AMD EPYC).", "Together these used 2.0 vCPU-hours."]}}